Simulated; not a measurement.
{"formula": "AgIrF5", "space_group": "C2/c", "property": "lattice thermal conductivity", "of": {"temperature_K": 600}, "method": {"name": "the phonons' Boltzmann equation with three-phonon, four-phonon and isotope scattering but none by spins, and wave-like tunnelling between branches, on forces from r²SCAN", "program": "The DFT code, phono3py 4.13 and FourPhonon 1.3, with our own scripts for the force constants", "known_error": "In our tests near 300 K, some in PBEsol, crystals that were too anharmonic for this method or had imaginary modes came out at 0.3 to 4 times the measured value."}, "notes": ["The crystal is taken as perfectly ordered, and any mixing of its elements on one kind of site, as in a solid solution, would usually lower the conductivity, and greatly if their masses differ widely.", "The forces are those of the antiferromagnetic state that was calculated, at 0 K. Heat that the spins carry is left out, and so is their scattering of phonons. That scattering would lower the lattice's part, above all where the spins are disordered. In our test at 300 K, MnF₂, MnO and MnTe, and NiO and Fe₂O₃ with a U, came out at 0.7 to 1.4 times their measured conductivities, but Cr₂O₃ at 3.4 times.", "An element's sites are numbered in the order in which the structure lists them.", "Wavevectors q are in the reciprocal axes of the conventional cell. After ≡ comes the shortest equivalent one.", "The values leave out spin–orbit coupling.", "The remaining notes are on the crystal's structure and ground state.", "The magnetic orders were compared without spin–orbit coupling, which is strong on Ir, and can change which is lowest.", "r²SCAN can choose the wrong magnetic order, or give one to a crystal that really has none."], "caution": "Some of these results are doubtful; see the notes after them.", "values": {"conductivity_W_per_m_K": null}, "structure": {"cell": {"a": 8.823, "b": 9.893, "c": 6.282, "beta": 126.71}, "sites": [["Ag", "4e", 0, 0.1277, 0.25], ["Ir", "4c", 0.25, 0.25, 0], ["F", "4e", 0, 0.6595, 0.25], ["F", "8f", 0.1422, 0.084, 0.0154], ["F", "8f", 0.25, 0.3068, 0.2933]], "relaxed_in": "r²SCAN", "starting_structure": "a guess, made by putting other elements into another crystal's structure, and relaxing or resizing it with learned potentials"}, "ground_state": {"method": "r²SCAN", "program": "dft", "energy_above_hull_meV_per_atom": 0, "magnetic_order": "antiferromagnetic", "kind_of_order_is_decided_in_this_method": false}, "notes_on_the_results": {"notes": ["The conductivity isn't settled, since at 600 K the calculated widths of its phonons are on average 19.6% of their frequencies, counting none as over 100%, and we trust this perturbation theory only up to 8%. Without four-phonon scattering, whose calculated rates are unsure once they are so high, the mean width would be 9.7%. The fitted force constants give no imaginary phonon.", "The solution itself came to 0.65 W/(m K), as a mean over directions. That and the figures below may be far off, and count as no values. In our tests, crystals that were too anharmonic mostly came out at 0.4 to 0.9 times their measured conductivities, but CuI at 4 times. The force constants were fitted to the forces in 50 randomly displaced supercells, with Born charges found by perturbation theory with PBEsol+U, on the crystal as relaxed in that, with a U of 2.5 eV on Ir.", "By direction, the solution came to 0.74 W/(m K) along a, 0.37 along b and 0.63 along c, and its principal values are 0.37, 0.61 and 0.95. The lowest lies along b.", "The heat capacity is 2.51 MJ/(m³ K). In displacements as large as classical thermal motion's, the cubic forces are 26% of the harmonic ones. The strongest bonds set that figure, which says little of a loosely held atom. Over all the modes, most of which carry little heat, the phonons' widths are on average 19.6% of their frequencies, and would be 9.7% without four-phonon scattering. Four-phonon collisions make 39% of the scattering of those that carry the heat.", "Half of the heat is carried by phonons below 46 cm⁻¹, and nine tenths below 414, in a spectrum that reaches 607 and whose widest gap runs from 473 to 544. Half is carried by free paths of over 0.82 nm, in modes that hold 3.1% of the heat capacity. Half is carried by phonons that are faster than 1.7 km/s, and half by those that live longer than 0.61 ps. These medians follow whichever modes still carry the heat, so more scattering can raise them. Those figures are of the mean over directions. In the worst one, half of the heat is carried by modes that hold 0.24% of the heat capacity, and the carriers' velocities have a median component that way of 1.0 km/s, and their lifetimes a median of 2.3 ps. In the best, those are 3.0%, 1.7 km/s and 0.27 ps.", "By frequency, in steps of 50 cm⁻¹ from zero, the shares of the heat are 53, 10, 6, 3, 5, 2, 0, 7 and 8%, with 5% above 450. By branch, counted from the lowest at each wavevector, the first 6 carry 15, 21, 17, 4, 1 and 1%, and the other 36 together 41%.", "These are the 8 modes with the largest shares of the heat on this mesh of 630 wavevectors, each with its number of equivalent wavevectors, its frequency, speed and lifetime, and their joint share: branch 3 at q = (1/7, 0, 0), ×2, 25 cm⁻¹, 3.7 km/s, 4.0 ps, 2.0%; branch 3 at q = (0, 0, 1/9), ×2, 25 cm⁻¹, 3.5 km/s, 3.4 ps, 1.6%; branch 2 at q = (0, 0, 1/9), ×2, 15 cm⁻¹, 2.1 km/s, 9.3 ps, 1.5%; branch 3 at q = (1/7, 1/5, 0), ×4, 27 cm⁻¹, 3.3 km/s, 2.1 ps, 1.5%; branch 2 at q = (0, 1/5, 1/9), ×4, 18 cm⁻¹, 1.9 km/s, 6.7 ps, 1.5%; branch 3 at q = (0, 1/5, 1/9), ×4, 29 cm⁻¹, 3.1 km/s, 2.3 ps, 1.4%; branch 2 at q = (1/7, 1/5, 0), ×4, 16 cm⁻¹, 1.8 km/s, 6.0 ps, 1.2%; branch 3 at q = (1/7, 0, −1/9), ×2, 21 cm⁻¹, 3.3 km/s, 3.1 ps, 1.2%. The modes nearest Γ also stand for the longer waves that the mesh misses, so their shares, and those of the lowest frequencies, depend on the mesh. The four-phonon rates are sampled at random, so the lifetime and share of a mode that is scattered mostly that way can be far off.", "It would be 41% higher without four-phonon scattering, the same with one isotope of each element, and 2% lower by relaxation times, which treat every collision as resisting the flow. Tunnelling between modes gives 54% of it, or 0.35 W/(m K), which is left out of the shares of the heat above. Our own correction for the longest sound waves, which phono3py's mesh samples poorly, gives 4% of the conductivity. In grains of 100 nm, whose walls scatter every phonon, it is 0.63 W/(m K), or 97% as much. That includes 0.35 W/(m K) of tunnelling, which was calculated again with the walls' scattering added to the modes' widths. Of the heat in those grains, tunnelling aside, half is carried below 48 cm⁻¹ and nine tenths below 417, and the lowest three branches carry 51%. With tunnelling, the conductivity within such a grain is 0.73 W/(m K) along a, 0.37 along b and 0.62 along c. Tunnelling isn't calculated again for the mean values without four-phonon scattering and with one isotope of each element, but is held at 0.35 W/(m K).", "By the fitted force constants, the lowest optical mode at Γ is 44 cm⁻¹, with 63% of its kinetic energy on F (31% on F3 and 30% on F1) and 37% on Ag; and the lowest mode of the waves that double the cell, at the zone-boundary point q = (1, 0, 0) ≡ (0, 1, 0), is 23 cm⁻¹, moving the atoms mostly along a, with 49% of its kinetic energy on Ir, 27% on Ag and 24% on F (10% on F3). Under 40 cm⁻¹ the fit can be off by tens of cm⁻¹, and can hide a weak instability. A mode can be low because its atoms are heavy, so these shares needn't show which atom is held most loosely.", "At 600 K its phonons are strongly damped. Heat then also shifts their frequencies, which is left out, and can change the value by a third or more.", "A separate calculation of its harmonic spectrum, by frozen waves, found no imaginary mode at its own wavevectors.", "The remaining notes are on the crystal's structure and ground state.", "The magnetic order is undecided, since the lowest states are too close to rank with confidence.", "Without a U, the gap in r²SCAN of a compound with moments on an open d shell can be several times too narrow."]}, "run_times": {"this_property": ["Drawing of randomly displaced supercells: 3 s on 4 vCPUs (AMD EPYC).", "r²SCAN single point, 54 runs (spin-polarised): from 92 s (84 atoms, 16 k-points) to 14 min (140 atoms, 40 k-points) on 16 vCPUs (AMD EPYC), summing to 3.8 h.", "PBEsol+U single point, 2 runs (28 atoms, 24 k-points, spin-polarised): 19 s each on 4 vCPUs (AMD EPYC).", "PBEsol+U single point (28 atoms, 96 k-points, spin-polarised): 21 s on 16 vCPUs (AMD EPYC).", "PBEsol+U search for the lowest filling of the orbitals (28 atoms, 6 k-points, spin-polarised, light settings): 82 s on 4 vCPUs (AMD EPYC).", "PBEsol+U relaxation, 2 runs (28 atoms, spin-polarised): 22 s (84 k-points, 2 steps) and 51 s (40 k-points, 8 steps) on 16 vCPUs (AMD EPYC).", "PBEsol+U single point with band energies, 2 runs (28 atoms, 84 k-points, spin-polarised): 32 s (bands at 56 k-points) and 47 s (bands at 123 k-points) on 16 vCPUs (AMD EPYC).", "PBEsol+U DFPT permittivity and Born charges with their ground state (28 atoms, 84 k-points, further k-points of its own for the field's response, spin-polarised): 3.7 min on 16 vCPUs (AMD EPYC).", "phono3py and FourPhonon, phonon Boltzmann transport with three-phonon scattering and randomly sampled four-phonon processes, after a fit of force constants to given forces (14 atoms, 630 three-phonon q-points): 5.2 min on 16 vCPUs (AMD EPYC).", "Together these used 65 vCPU-hours."]}}